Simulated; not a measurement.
{"formula": "Zr4NiAg", "space_group": "P4/mcc", "property": "optical response and colour of a metal", "method": {"name": "r²SCAN", "program": "dft", "known_error": "In our tests on 21 metals, its reflectance near 633 nm missed the measured one by 4 percentage points in the median, but by 19 to 28 in copper, TiN and AuAl₂, and in an earlier test by 38 in VN."}, "notes": ["The spectrum is that of independent particles, without local fields or spin–orbit coupling. The free electrons' damping isn't calculated, but taken as 0.1 eV. The transitions between bands are smeared by 0.1 eV, and their lifetimes, which would smooth peaks and dips, are left out.", "A reflectance is a flat surface's at normal incidence, and the colour is that of its mirror reflection in daylight. They and ε are means over polarisations. The film is free-standing and has that mean ε, and the sunlight is AM1.5G. The sphere is far smaller than the wavelength, and a value for a range is a mean over photon energy.", "The lowest plasmon is taken as the first energy at which ε₁ rises through zero with an ε₂ under 2, or under 5 if that zero is sharp. The strongest peak of energy loss can lie far higher. Over 8 eV ε₁ often grazes zero, so the plasmon can be many eV wide, and another zero could have counted. Its energy hasn't been tested against measurement."], "values": {"unscreened_plasma_energy_of_free_electrons_eV": 2.55, "least_unscreened_plasma_energy_over_polarisations_eV": 2.29, "polarisation_of_plasmon_and_onset": "along c", "lowest_plasmon_eV": 15.62, "interband_onset_eV": null, "reflectance_percent": {"450 nm": 53, "550 nm": 58, "633 nm": 65, "650 nm": 66}, "permittivity_at_633_nm": {"ε1": -10, "ε2": 18}, "interband_ε2": {"0.5 eV": 127, "0.75 eV": 75, "1 eV": 57, "1.25 eV": 39, "1.5 eV": 30, "2 eV": 17, "3 eV": 13, "5 eV": 7.6}, "plasmonic_quality_−ε1/ε2_at_633_nm": 0.56, "colour_CIELAB": {"L*": 81, "a*": 4, "b*": 5, "C*": 7}, "sunlight_absorbed_by_an_opaque_piece_percent": 35, "daylight_through_a_10_nm_film_percent": 27, "width_of_hyperbolic_range_eV": 0.0, "absorption_of_a_small_sphere_in_water_um2_per_um3": {"400 to 700 nm": 17, "700 to 1350 nm": 3.9}, "mean_interband_ε2_from_800_to_2500_nm": 60}, "structure": {"cell": {"a": 6.681, "c": 5.338}, "sites": [["Zr", "8m", 0.1453, 0.3277, 0], ["Ni", "2a", 0, 0, 0.25], ["Ag", "2c", 0.5, 0.5, 0.25]], "relaxed_in": "r²SCAN", "starting_structure": "a guess, made by putting other elements into a known structure and scaling its cell"}, "ground_state": {"method": "r²SCAN", "program": "dft", "energy_above_hull_meV_per_atom": 60, "magnetic_order": "none"}, "notes_on_the_results": {"notes": ["The free electrons' plasma energy is 2.55 eV (2.3 across c and 3.0 along c). The plasmon is given for light polarised along c, where the crystal conducts best. That polarisation's ε₁ first rises through zero at 0.66 eV, but with an ε₂ of 79 that is too damped to count as a plasmon. The lowest zero that is sharp, or has little loss, is the plasmon at 15.62 eV.", "For light polarised along c, the ε₂ of the transitions between bands is already over 1 at 0.3 eV, the lowest energy that is looked at, so no onset is given. A clear window, in which it stays under 1 just above the plasmon, is looked for only where the plasmon lies under 5 eV.", "At 633 nm, depending on the polarisation, it reflects 64% across c and 68% along c, a contrast of 4 points.", "The absorption of a small sphere of it in water has no strong, clear peak between 0.5 and 5 eV, but rises to 69 μm² per μm³ by 5 eV. The sphere's plasmon needs ε₁ near −3.5 and a small ε₂.", "From 0.67 eV to 0.81 eV, ε₁ is negative for one polarisation and positive for another. But to count as hyperbolic it has to be larger in size than ε₂ in both, and no such range is 0.05 eV wide. Within that stretch it comes nearest at 0.72 eV, where ε is −37 + 81i across c and 4.5 + 81i along c."]}, "run_times": {"this_property": ["r²SCAN single point with independent-particle optics (12 atoms, 250 k-points, 206 bands, k·p interpolation between the k-points): 86 s on 4 vCPUs (AMD EPYC)."]}}